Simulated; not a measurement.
{"formula": "Na2Co(NO3)4", "space_group": "P2_1/c", "property": "band gap", "method": {"name": "HSE06, without phonons or spin–orbit coupling", "program": "dft", "known_error": "In our tests on 44 magnetic insulators of 3d metals, HSE06 missed the measured gap, mostly an edge of absorption, by 0.7 eV on average, and was usually too wide."}, "notes": ["The nitrate ion also absorbs light near 4.1 eV, by an excitation within the ion, which a band gap leaves out (in water at 303 nm: Holliman et al., 2017, Sci. Rep. 7, 11105).", "Excitations within a partly filled d shell can absorb light far below this gap.", "The remaining notes are on the crystal's structure and ground state.", "r²SCAN+U can choose the wrong magnetic order, or give one to a crystal that really has none."], "caution": "The crystal's structure or ground state is in some doubt; see the notes after the results.", "values": {"band_gap_eV": 5.08, "gap_type": "direct", "valence_top_at": "Γ", "conduction_bottom_at": "Γ", "least_direct_gap_eV": 5.08, "sizes_of_the_largest_moments_within_atomic_spheres_μB": {"Co": 2.61}}, "structure": {"cell": {"a": 10.651, "b": 7.686, "c": 15.487, "beta": 130.52}, "sites": [["Na", "4e", 0.1326, 0.1732, 0.1725], ["Na", "4e", 0.3332, 0.6605, 0.337], ["Co", "4e", 0.2719, 0.557, 0.0286], ["N", "4e", 0.0525, 0.0439, 0.3118], ["N", "4e", 0.1797, 0.721, 0.6101], ["N", "4e", 0.3439, 0.2307, 0.0944], ["N", "4e", 0.4729, 0.2309, 0.9039], ["O", "4e", 0.029, 0.5273, 0.8749], ["O", "4e", 0.0644, 0.6004, 0.2831], ["O", "4e", 0.1248, 0.6771, 0.5142], ["O", "4e", 0.1607, 0.6364, 0.6686], ["O", "4e", 0.1979, 0.0543, 0.3508], ["O", "4e", 0.2087, 0.2186, 0.5648], ["O", "4e", 0.263, 0.637, 0.1508], ["O", "4e", 0.3812, 0.1291, 0.9008], ["O", "4e", 0.3961, 0.0828, 0.1241], ["O", "4e", 0.3837, 0.7356, 0.0006], ["O", "4e", 0.4287, 0.153, 0.592], ["O", "4e", 0.4336, 0.1936, 0.3184]], "relaxed_in": "r²SCAN+U (U = 2.3 eV on Co)", "starting_structure": "a calculated one from the Materials Project"}, "ground_state": {"method": "r²SCAN+U", "program": "dft", "energy_above_hull_meV_per_atom": 0, "band_gap_eV": 3.77, "magnetic_order": "ferromagnetic", "kind_of_order_is_decided_in_this_method": false}, "notes_on_the_results": {"notes": ["Both edges belong to the minority spin.", "The remaining notes are on the crystal's structure and ground state.", "The magnetic order is undecided, since the lowest states are too close to rank with confidence."]}, "run_times": {"this_property": ["HSE06 single point (76 atoms, 9 k-points, spin-polarised): 1.8 min on 32 vCPUs (Intel Xeon)."]}}